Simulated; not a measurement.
{"formula": "ZrP2S6", "space_group": "P4_2/m", "property": "electric field gradients and quadrupole couplings", "method": {"name": "r²SCAN", "program": "dft", "known_error": "In our tests on 74 crystals, 83 quadrupole couplings of various elements lay typically 10% from the measured ones, and within 25% four times in five, though small ones can be far off."}, "notes": ["The gradients are for atoms at rest. Vzz is the tensor's principal value of largest size. A coupling is the size of eQVzz/h, for the isotope's tabulated quadrupole moment Q (Stone, IAEA, INDC(NDS)-0833, 2021). A site's number counts its element's sites in the structure's order.", "The remaining notes are on the crystal's structure and ground state.", "The gap in r²SCAN is typically 20 to 30% too narrow, by our tests."], "values": {"sites": {"Zr": {"Vzz_1e21_V_per_m2": 7.23, "asymmetry": 0.0, "isotope": "91Zr", "quadrupole_coupling_size_MHz": 30.8, "highest_NQR_line_MHz": 9.23}, "P": {"Vzz_1e21_V_per_m2": 1.22, "asymmetry": 0.2}, "S1": {"Vzz_1e21_V_per_m2": 14.8, "asymmetry": 0.41, "Vzz_axis": "at right angles to c (towards a neighbouring P)", "isotope": "33S", "quadrupole_coupling_size_MHz": 24.9, "highest_NQR_line_MHz": 12.8}, "S2": {"Vzz_1e21_V_per_m2": 16.5, "asymmetry": 0.34, "Vzz_axis": "towards a neighbouring P", "isotope": "33S", "quadrupole_coupling_size_MHz": 27.7, "highest_NQR_line_MHz": 14.1}}}, "structure": {"cell": {"a": 6.799, "c": 9.548}, "sites": [["Zr", "2e", 0, 0, 0.25], ["P", "4j", 0.0554, 0.3431, 0], ["S", "4j", 0.1807, 0.8405, 0], ["S", "8k", 0.2071, 0.3067, 0.1791]], "relaxed_in": "r²SCAN", "starting_structure": "a calculated one from the Materials Project"}, "ground_state": {"method": "r²SCAN", "program": "dft", "energy_above_hull_meV_per_atom": 0, "magnetic_order": "none"}, "notes_on_the_results": {"notes": ["By Löwdin's projections, S1's p orbital along the axis of Vzz holds 1.20 electrons, and the two across it 1.65 each on average; S2's p orbital along the axis of Vzz holds 1.18 electrons, and the two across it 1.66 each on average. These counts move charge from anions to cations, so they compare only between sites with like neighbours, and to about 0.03 electron. They can explain a change of tens of percent in a gradient, but no smaller one."]}, "run_times": {"this_property": ["r²SCAN single point with electric field gradients (18 atoms, 96 k-points): 6 s on 4 vCPUs (AMD EPYC).", "r²SCAN single point (18 atoms, 96 k-points): 23 s on 4 vCPUs (AMD EPYC).", "Together these used 1.9 vCPU-minutes."]}}